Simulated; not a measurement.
{"formula": "Nd2InGe2", "space_group": "P4/mbm", "property": "Bader charges", "method": {"name": "r²SCAN, with Bader's analysis of the density", "program": "our DFT code", "known_error": "In our tests on ten compounds of lanthanides with 4f in the core, our DFT code's charge on the lanthanide was 0.03 to 0.08 e higher than VASP's, and no other element's differed by more."}, "notes": ["A Bader charge is not an oxidation state: in a salt it's usually smaller, and in an alloy it also counts how the atoms share the space.", "Our own script averages the atoms' charges, and gives any maximum of the density on a bond between two like atoms of a non-metal or metalloid to those atoms.", "Electrons between the atoms, as in an electride, count as an atom's unless the density has a maximum there.", "The remaining notes are on the crystal's structure and ground state.", "Nd is calculated as trivalent, with its 4f electrons held in the core, so their moment and levels are left out. Its PAW file is pslibrary's, regenerated with an added f projector that was set by agreement with VASP."], "values": {"mean_charges_e": {"Nd": 1.4, "In": -0.37, "Ge": -1.21}, "mean_basin_volumes_Å3": {"Nd": 21.7, "In": 28.7, "Ge": 26.0}}, "structure": {"cell": {"a": 7.553, "c": 4.349}, "sites": [["Nd", "4g", 0.1801, 0.6801, 0], ["In", "2b", 0, 0, 0.5], ["Ge", "4h", 0.3826, 0.8826, 0.5]], "relaxed_in": "r²SCAN", "starting_structure": "a measured one from the Crystallography Open Database"}, "ground_state": {"method": "r²SCAN", "program": "our DFT code", "energy_above_hull_meV_per_atom": 0, "magnetic_order_without_4f_moments": "none"}, "run_times": {"this_property": ["Our DFT code, r²SCAN single point with Bader charges (10 atoms, 350 k-points): 32 s on 4 vCPUs (AMD EPYC)."]}}